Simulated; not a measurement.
{"formula": "La8As4PSe3", "space_group": "R-3m", "property": "orbital make-up of the electronic states", "method": {"name": "r²SCAN+rVV10, with Löwdin's projections of the states", "program": "our DFT code", "known_error": "In our tests on 61 crystals, our DFT code and VASP agreed within 0.05 eV on a centre and 1 point on a share nine times in ten, but another choice of orbitals often changes a share by 10 to 60% of itself, and typically moves a centre by 0.1 eV, or by 0.3 for an early metal's d and 0.7 for a metal's p."}, "notes": ["Our DFT code projects the states on free atoms' orbitals, made orthogonal by Löwdin's method, and our own script averages over energy, so counts and shares are approximate.", "A shell's centre is the mean energy of the middle 80% of its filled states, over all its element's atoms, and its marks are the means around their 10% and 90% points. Its count includes its share of the bonds, so a formally empty shell has one too.", "Energies are from the Fermi level, and states are counted down to −12 eV, or −17 for La 5d, As 4s, As 4p, P 3p and Se 4p. A shell may have gaps between its marks, so its centre is a mean and needn't be a level. Weight in a distant band can pull a mark far out, and the centre too.", "Densities of states are of both spins, and are converged to about 5%, except beside narrow peaks and in dips. Those at the Fermi level are averaged over about 0.1 eV, so beside a steep edge they take in its tail.", "The rest of the states lies in shells that aren't named, such as most elements' outer s, or in no orbital, as between the atoms. Most metals' empty p shells aren't projected on, so their neighbours' counts and shares take in part of that weight.", "The d shell of La is wide enough to take in part of the neighbours' states, so its weight in the filled states and at the Fermi level can be too high.", "The f shell of La is empty in the free atom, so its count is mixed in from other states, and its weight in the filled states and at the Fermi level depends much on the projection.", "These states are calculated without spin–orbit coupling, which would split Se 4p."], "structure": {"cell": {"a": 8.662, "c": 21.181}, "sites": [["La", "6c", 0, 0, 0.2529], ["La", "18h", 0.1635, 0.8365, 0.5843], ["As", "3a", 0, 0, 0], ["As", "9e", 0.5, 0, 0], ["P", "3b", 0, 0, 0.5], ["Se", "9d", 0.5, 0, 0.5]], "relaxed_in": "r²SCAN+rVV10", "starting_structure": "a calculated one from the Alexandria database"}, "values": {"filled_shells": {"La 5d": {"electrons_per_atom": 2.0, "centre_eV": null, "lower_mark_eV": null, "upper_mark_eV": -0.7}, "La 4f": {"electrons_per_atom": 0.2, "centre_eV": -2.29, "lower_mark_eV": -5.0, "upper_mark_eV": -0.3}, "As 4s": {"electrons_per_atom": 1.5, "centre_eV": -10.48, "lower_mark_eV": -10.6, "upper_mark_eV": -10.2}, "As 4p": {"electrons_per_atom": 3.8, "centre_eV": -2.49, "lower_mark_eV": -3.3, "upper_mark_eV": -1.9}, "P 3p": {"electrons_per_atom": 3.8, "centre_eV": -2.54, "lower_mark_eV": -3.2, "upper_mark_eV": -1.7}, "Se 4p": {"electrons_per_atom": 4.5, "centre_eV": -4.17, "lower_mark_eV": -4.7, "upper_mark_eV": -3.0}}, "states_at_the_fermi_level_per_eV_per_atom": 0.35, "mean_states_per_eV_per_atom_in_ranges_from_the_fermi_level": {"−1.5 to 0 eV": 0.13, "−0.3 to 0 eV": 0.29, "0 to 0.3 eV": 0.39, "0 to 1.5 eV": 0.71}, "shares_at_the_fermi_level_percent": {"La 5d": 75, "La 4f": 12, "As 4p": 5, "Se 4p": 3, "P 3p": 1, "the rest": 4}, "states_at_the_fermi_level_per_eV_per_atom_of_its_element": {"La 5d": 0.52, "La 4f": 0.084, "As 4s": 0.001, "As 4p": 0.072, "P 3p": 0.076, "Se 4p": 0.052}}, "ground_state": {"method": "r²SCAN+rVV10", "program": "our DFT code", "energy_above_hull_meV_per_atom": 6, "magnetic_order": "none"}, "notes_on_the_results": {"notes": ["Part of La 5d lies far down, among the s bands, which pull its lower mark down to −8.6 eV, and can pull its centre too, which comes out at −3.09 eV, so neither is given as a value.", "Within 1.5 eV of the Fermi level the density of states, per eV and atom and averaged over about 0.1 eV, is highest (1.31) at the upper end of that range. Within 1.5 eV of the Fermi level it is lowest (0.004) at −1.20 eV."]}, "run_times": {"this_property": ["Our DFT code, r²SCAN+rVV10 single point with density of states (16 atoms, 5×5×5 k-mesh, 10×10×10 k-mesh for the density of states): 51 s on 16 vCPUs (AMD EPYC)."]}}